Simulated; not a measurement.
{"formula": "Sr3OTe2", "space_group": "C2/c", "property": "relaxed structure and formation energy", "method": {"name": "r²SCAN+rVV10", "program": "dft"}, "notes": ["A learned potential took the relaxation's first steps, and DFT finished it. No distortion of lower symmetry was looked for, except any that an order of spins or orbitals brings, so the crystal may be unstable against one.", "The values with spin–orbit coupling rest on a further run, with no atom moved. All the others leave it out.", "The hull is built from a list of measured and predicted phases of these elements, in the same method. Most of those were relaxed by a learned potential and then loosely by DFT, which in a few left the potential's cell as it was.", "A label such as Sr1 counts that element's sites, in the structure's order.", "Our list of phases has no other structure of this formula, so none was compared.", "The gap in r²SCAN+rVV10 is typically 20 to 30% too narrow, by our tests.", "With spin–orbit coupling a gap in r²SCAN+rVV10 is usually too narrow, so it needn't be nearer the real one than the gap without."], "caution": "Some of these results are doubtful; see the notes after them.", "structure": {"cell": {"a": 6.952, "b": 13.97, "c": 15.611, "beta": 93.66}, "sites": [["Sr", "4e", 0, 0, 0.25], ["Sr", "4e", 0, 0.4097, 0.25], ["Sr", "8f", 0.1991, 0.3351, 0.8656], ["Sr", "8f", 0.2405, 0.0954, 0.5403], ["O", "8f", 0.228, 0.4998, 0.836], ["Te", "8f", 0.2202, 0.2024, 0.3452], ["Te", "8f", 0.243, 0.1044, 0.9266]], "relaxed_in": "r²SCAN+rVV10", "before_relaxation": {"source": "a calculated one from the Alexandria database", "space_group": "C2/c", "cell": {"a": 7.06, "b": 14.116, "c": 15.72, "beta": 93.66}, "sites": [["Sr", "4e", 0, 0.0022, 0.25], ["Sr", "4e", 0, 0.4098, 0.25], ["Sr", "8f", 0.195, 0.3354, 0.8658], ["Sr", "8f", 0.2374, 0.095, 0.5405], ["O", "8f", 0.228, 0.4997, 0.8356], ["Te", "8f", 0.2199, 0.2029, 0.3451], ["Te", "8f", 0.2426, 0.1045, 0.9264]]}}, "values": {"formation_energy_eV_per_atom": -2.322, "energy_above_hull_meV_per_atom": 53, "cohesive_energy_eV_per_atom": 4.6, "band_gap_eV": 2.84, "gap_is_direct": true, "least_direct_gap_eV": 2.84, "density_g_per_cm3": 4.69, "volume_Å3_per_atom": 31.52, "magnetic_order": "none", "formation_energy_with_spin_orbit_eV_per_atom": -2.316, "band_gap_with_spin_orbit_eV": 2.63, "least_direct_gap_with_spin_orbit_eV": 2.63, "dimensions_of_bonding": 3, "is_polar": false, "nearest_neighbours_Å": {"Sr–O": 2.35, "Sr–Te": 3.31}, "neighbours": {"Sr1": "2 O at 2.39 Å (180° apart) and 4 Te (2 at 3.46 and 2 at 3.50 Å)", "Sr2": "2 O at 2.38 Å (116° apart) and 4 Te (2 at 3.39 and 2 at 3.56 Å) [SrO₂Te₄ octahedron, angles 71 to 116°]", "Sr3": "1 O at 2.36 Å, 5 Te at 3.35 to 3.69 Å and 1 Sr at 3.66 Å [SrOTe₅ octahedron, uneven bonds, angles 71 to 103°]", "Sr4": "1 O at 2.35 Å and 5 Te at 3.31 to 3.60 Å [SrOTe₅ octahedron, uneven bonds, angles 81 to 99°]", "O": "4 Sr at 2.35 to 2.39 Å", "Te1": "7 Sr at 3.35 to 3.69 Å", "Te2": "7 Sr at 3.31 to 3.60 Å"}, "shortest_distances_of_other_pairs_Å": {"Sr–Sr": 3.64}, "lowest_mixture_of_other_formulas": [{"formula": "SrTe", "space_group": "Fm-3m", "share_of_atoms": 0.667, "formation_energy_eV_per_atom": -2.04, "structure_is_from": "the Materials Project"}, {"formula": "SrO", "space_group": "Fm-3m", "share_of_atoms": 0.333, "formation_energy_eV_per_atom": -3.043, "structure_is_from": "the Materials Project"}], "energy_above_that_mixture_meV_per_atom": 53}, "notes_on_the_results": {"notes": ["Through its 1 to 2 O and 4 to 5 Te, each Sr shares faces with 1 to 4 Sr, edges with 3 to 10 Sr, and corners with 10 to 12 Sr (Sr–Te/O–Sr 98 to 163°).", "The formation energy is relative to fcc Sr (ferromagnetic in r²SCAN+rVV10, unlike the real metal; the moments lower that metal by about 8 meV per Sr atom), O₂ molecules and trigonal Te.", "The relaxed crystal is itself among the listed phases, one from Alexandria.", "No moments survive from a start with parallel spins.", "The band gap is direct, at Γ.", "Its band edges weren't searched for again with spin–orbit coupling, so its gap with that may be too wide."], "on_the_method": {"known_error": "On compounds with a large volume per atom in our tests, it missed measured formation enthalpies by 0.06 eV per atom and volumes by 1.7% on average. Its competing phases and elements may have used any of our builds. Put on one zero, their energies agreed within 0.13 meV per atom in nine of ten, but about one magnetic run in fifty ended in another state."}}, "run_times": {"relaxation_and_ground_state": ["The learned potential PET-MAD, first guess at the structure, which DFT may not use (24 atoms): 13 s on 4 vCPUs (AMD EPYC).", "r²SCAN+rVV10 single point, 2 runs (24 atoms): 18 s (75 k-points) and 19 s (16 k-points, spin-polarised) on 16 vCPUs (AMD EPYC).", "r²SCAN+rVV10 single point (24 atoms, 12 k-points): 20 s on 4 vCPUs (AMD EPYC).", "r²SCAN+rVV10 relaxation (24 atoms, 16 k-points, 4 steps): 13 s on 16 vCPUs (AMD EPYC).", "r²SCAN+rVV10 single point with band energies, 2 runs (24 atoms, 16 k-points): 8 s (bands at 5 k-points) and 25 s (bands at 38 k-points) on 16 vCPUs (AMD EPYC).", "r²SCAN+rVV10+SOC single point with band energies (24 atoms, 12 k-points, bands at 7 k-points): 32 s on 16 vCPUs (AMD EPYC).", "Together these used 33 vCPU-minutes."]}}